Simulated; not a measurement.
{"formula": "TiMnFe2", "space_group": "P4/mmm", "property": "magnetic ground state among collinear orders", "method": {"name": "r²SCAN", "program": "dft", "known_error": "On metals of V to Ni other than oxides and halides in our tests, it told rightly whether a magnet has a net moment or is an antiferromagnet in 82 of 96, made strong magnets' net moments 14% too large on average, and gave moments to 13 of 22 that have no magnetic order. Its competing phases and elements may have used any of our builds. Put on one zero, their energies agreed within 0.13 meV per atom in nine of ten, but about one magnetic run in fifty ended in another state."}, "notes": ["The moments are spins alone, and a site's is that within a sphere whose radius is about 0.4 of its atom's shortest bond.", "Moments that are too large can reverse the polarisation's sign, as they do in iron.", "r²SCAN puts the magnetic metals Cr, Fe and Co too low in energy beside many of their compounds, so one that has been made can seem unstable, most of all where that element is among its competing phases.", "In our tests r²SCAN made most magnetic metals' net moments too large, a few by over half. A weak moment can be several times too large, and even a large one may not be real."], "caution": "Some of these results are doubtful; see the notes after them.", "structure": {"cell": {"a": 3.98, "c": 3.33}, "sites": [["Ti", "1a", 0, 0, 0], ["Mn", "1c", 0.5, 0.5, 0], ["Fe", "2e", 0, 0.5, 0.5]], "relaxed_in": "r²SCAN", "starting_structure": "a calculated one from the Alexandria database"}, "values": {"magnetic_order": "ferrimagnetic", "kind_of_order_is_decided_in_this_method": true, "net_moment_μB_per_formula_unit": 6.66, "magnetisation_T": 1.47, "site_moments_μB": {"Ti": -1.0, "Mn": 3.3, "Fe": 2.48}, "spin_polarisation_at_fermi_level_percent": -78, "list_of_orders": [{"order": "parallel spins on Mn and Fe with Ti opposed", "energy_meV_per_magnetic_atom": 0}, {"order": "spins opposed in 1/4 of the Fe–Mn pairs at 2.60 Å and half of the Fe–Fe pairs at 2.81 Å", "energy_meV_per_magnetic_atom": 87}, {"order": "spins opposed in half of the Fe–Mn pairs at 2.60 Å and half of the Fe–Fe pairs at 2.81 Å", "energy_meV_per_magnetic_atom": 122}, {"order": "Fe opposed to Mn (spins opposed in all of the Fe–Mn pairs at 2.60 Å and none of the Fe–Fe pairs at 2.81 Å)", "energy_meV_per_magnetic_atom": 176}]}, "ground_state": {"method": "r²SCAN", "program": "dft", "energy_above_hull_meV_per_atom": 124}, "notes_on_the_results": {"notes": ["By their coarse meshes of k-points, the list's energies can be several meV off.", "The polarisation is averaged over about 0.1 eV, and is negative since it favours the minority spin.", "This is the lowest state found from 16 collinear starts. The list's distances and energies, per Mn or Fe atom, are from rougher runs with fewer k-points, on the structure relaxed from parallel spins. With the two compared states relaxed and with the full k-points, the best other state whose large spins aren't parallel lies 65 meV per Mn or Fe atom higher. The list leaves out further states, from +130 up."]}}